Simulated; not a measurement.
{"formula": "Fe3Ga", "space_group": "Immm", "property": "magnetic ground state among collinear orders", "method": {"name": "r²SCAN", "program": "dft", "known_error": "On metals of V to Ni other than oxides and halides in our tests, it told rightly whether a magnet has a net moment or is an antiferromagnet in 82 of 96, made strong magnets' net moments 14% too large on average, and gave moments to 13 of 22 that have no magnetic order. Its competing phases and elements may have used any of our builds. Put on one zero, their energies agreed within 0.13 meV per atom in nine of ten, but about one magnetic run in fifty ended in another state."}, "notes": ["The moments are spins alone, and a site's is that within a sphere whose radius is about 0.4 of its atom's shortest bond.", "A label such as Fe1 counts that element's sites, in the structure's order.", "Moments that are too large can reverse the polarisation's sign, as they do in iron.", "r²SCAN puts the magnetic metals Cr, Fe and Co too low in energy beside many of their compounds, so one that has been made can seem unstable, most of all where that element is among its competing phases.", "In our tests r²SCAN made most magnetic metals' net moments too large, a few by over half. A weak moment can be several times too large, and even a large one may not be real."], "caution": "Some of these results are doubtful; see the notes after them.", "structure": {"cell": {"a": 3.074, "b": 4.026, "c": 7.906}, "sites": [["Fe", "2a", 0, 0, 0], ["Fe", "4j", 0.5, 0, 0.2421], ["Ga", "2c", 0.5, 0.5, 0]], "relaxed_in": "r²SCAN", "starting_structure": "a calculated one from the Alexandria database"}, "values": {"magnetic_order": "ferromagnetic", "kind_of_order_is_decided_in_this_method": true, "net_moment_μB_per_formula_unit": 7.64, "magnetisation_T": 1.82, "site_moments_μB": {"Fe1": 2.68, "Fe2": 2.71, "Ga": -0.12}, "spin_polarisation_at_fermi_level_percent": -35, "list_of_orders": [{"order": "parallel spins", "energy_meV_per_magnetic_atom": 0}, {"order": "spins opposed in none of the Fe1–Fe2 pairs at 2.45 Å, half of the Fe2–Fe2 pairs at 2.53 Å and none at 4.07 Å", "energy_meV_per_magnetic_atom": 132}, {"order": "spins opposed in none of the Fe1–Fe2 pairs at 2.45 Å, half of the Fe2–Fe2 pairs at 2.53 Å and all at 4.07 Å", "energy_meV_per_magnetic_atom": 142}, {"order": "spins opposed in all of the Fe1–Fe2 pairs at 2.45 Å, none of the Fe2–Fe2 pairs at 2.53 Å and none at 4.07 Å", "energy_meV_per_magnetic_atom": 332}]}, "ground_state": {"method": "r²SCAN", "program": "dft", "energy_above_hull_meV_per_atom": 25}, "notes_on_the_results": {"notes": ["By their coarse meshes of k-points, the list's energies can be several meV off.", "The polarisation is averaged over about 0.1 eV, and is negative since it favours the minority spin.", "The crystal lies 25 meV per atom above another structure of this formula, a measured one (COD 1525358) in space group Pm-3m.", "This is the lowest state found from 14 collinear starts. The list's distances and energies, per Fe, are from rougher runs with fewer k-points, on the structure relaxed from parallel spins. With the two compared states relaxed and with the full k-points, the best other state of short period (spins opposed in none of the Fe1–Fe2 pairs at 2.45 Å, half of Fe2–Fe2 at 2.53 Å and all at 4.07 Å) lies 134 meV per Fe higher. An order that turns over less often, as with two layers up and two down, or unevenly, as with one spin in four, lies closer to parallel spins, at +114 meV per Fe with the full k-points, but isn't counted as the best other state. The list leaves out further states, from +158 up."]}}